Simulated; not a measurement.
{"formula": "Ti3O3N2", "space_group": "Cmcm", "property": "lattice thermal conductivity", "of": {"temperature_K": 600}, "method": {"name": "the phonons' Boltzmann equation with three-phonon, four-phonon and isotope scattering, and wave-like tunnelling between branches, on forces from r²SCAN", "program": "The DFT code, phono3py 4.13 and FourPhonon 1.3, with our own scripts for the force constants", "known_error": "In our test of r²SCAN near 300 K on 7 crystals with such strongly damped phonons, it was typically a factor of 1.4 from the measured value, and mostly too low."}, "notes": ["The crystal is taken as perfectly ordered, and any mixing of its elements on one kind of site, as in a solid solution, would usually lower the conductivity, and greatly if their masses differ widely.", "The conductivity is a mean over directions, for the perfect lattice as it is at 0 K, whether or not that survives to this temperature.", "The force constants were fitted to the forces in 86 randomly displaced supercells, with Born charges found by perturbation theory with r²SCAN.", "The strongest bonds set the cubic forces' share, which says little of a loosely held atom.", "The carriers' medians are weighted by the heat that each mode carries, and that of the free path needn't be the product of the other two. These medians follow whichever modes still carry the heat, so more scattering can raise them.", "Branches are counted from the lowest at each wavevector.", "The phonons' mesh has 550 wavevectors, and a listed mode's share of the heat is that of all its equivalent wavevectors together. The modes nearest Γ also stand for the longer waves that the mesh misses, so their shares, and those of the lowest frequencies, depend on the mesh.", "Tunnelling between branches is in the conductivity, and is left out of the shares of the heat and of the medians. Tunnelling isn't calculated again for any figure in grains, with one isotope or without four-phonon scattering.", "The grains' walls are taken to scatter every phonon.", "Wavevectors q are in the reciprocal axes of the conventional cell.", "The remaining notes are on the crystal's structure and ground state.", "The gap in r²SCAN is typically 20 to 30% too narrow, by our tests."], "caution": "Some of these results are doubtful; see the notes after them.", "values": {"conductivity_W_per_m_K": 5.0, "conductivity_by_axis_W_per_m_K": {"a": 5.3, "b": 4.3, "c": 5.4}, "isotopically_pure_conductivity_W_per_m_K": 5.0, "conductivity_in_100_nm_grains_W_per_m_K": 3.9, "lattice_thermal_diffusivity_mm2_per_s": 1.5, "isochoric_heat_capacity_MJ_per_m3_K": 3.3, "heat_carriers": {"median_free_path_nm": 21, "median_speed_km_per_s": 4.3, "median_lifetime_ps": 3.7, "percent_of_heat_capacity_that_carries_half_the_heat": 0.47}, "frequency_below_which_heat_is_carried_cm-1": {"50%": 84, "90%": 319}, "percent_of_heat_by_frequency_cm-1": {"0 to 50": 23, "50 to 100": 35, "100 to 150": 20, "150 to 200": 4, "200 to 250": 4, "250 to 300": 3, "300 to 350": 3, "350 to 400": 2, "400 to 450": 1, "450 to 500": 1, "over 500": 4}, "percent_of_heat_by_branch": {"1": 29, "2": 27, "3": 17, "4": 4, "5": 2, "6": 0, "7 to 48": 20}, "modes_that_carry_the_most_heat": [{"branch": 2, "at": "q = (0, 0, 1/5)", "equivalent_wavevectors": 2, "frequency_cm-1": 38, "speed_km_per_s": 5.4, "lifetime_ps": 43, "percent_of_heat": 4.5}, {"branch": 1, "at": "q = (0, 1/5, 1/5)", "equivalent_wavevectors": 4, "frequency_cm-1": 45, "speed_km_per_s": 4.9, "lifetime_ps": 29, "percent_of_heat": 4.3}, {"branch": 1, "at": "q = (0, 1/5, 0)", "equivalent_wavevectors": 2, "frequency_cm-1": 25, "speed_km_per_s": 3.6, "lifetime_ps": 76, "percent_of_heat": 3.5}, {"branch": 2, "at": "q = (1/11, 1/5, 1/5)", "equivalent_wavevectors": 8, "frequency_cm-1": 64, "speed_km_per_s": 5.2, "lifetime_ps": 11, "percent_of_heat": 3.4}, {"branch": 1, "at": "q = (1/11, 0, 0)", "equivalent_wavevectors": 2, "frequency_cm-1": 30, "speed_km_per_s": 3.9, "lifetime_ps": 46, "percent_of_heat": 3.0}, {"branch": 3, "at": "q = (0, 1/5, 0)", "equivalent_wavevectors": 2, "frequency_cm-1": 61, "speed_km_per_s": 8.9, "lifetime_ps": 10, "percent_of_heat": 2.8}, {"branch": 2, "at": "q = (1/11, 0, 0)", "equivalent_wavevectors": 2, "frequency_cm-1": 44, "speed_km_per_s": 5.2, "lifetime_ps": 22, "percent_of_heat": 2.6}, {"branch": 2, "at": "q = (0, 1/5, 1/5)", "equivalent_wavevectors": 4, "frequency_cm-1": 54, "speed_km_per_s": 5.4, "lifetime_ps": 14, "percent_of_heat": 2.5}], "heat_capacity_weighted_anharmonic_linewidth_percent_of_frequency": 6.6, "cubic_forces_at_classical_thermal_displacements_percent_of_harmonic": 18, "four_phonon_percent_of_heat_carrying_phonons_scattering": 14, "tunnelling_percent_of_conductivity": 20}, "structure": {"cell": {"a": 3.814, "b": 9.749, "c": 9.833}, "sites": [["Ti", "4c", 0, 0.1992, 0.25], ["Ti", "8f", 0, 0.1433, 0.5528], ["O", "4c", 0, 0.7511, 0.25], ["O", "8f", 0, 0.0449, 0.118], ["N", "8f", 0, 0.3071, 0.0772]], "relaxed_in": "r²SCAN", "starting_structure": "a calculated one from the Materials Project"}, "ground_state": {"method": "r²SCAN", "program": "dft", "energy_above_hull_meV_per_atom": 14, "magnetic_order": "none"}, "notes_on_the_results": {"notes": ["The conductivity would be 15% higher without four-phonon scattering, and unchanged in the relaxation-time approximation.", "Our own correction for the longest sound waves, which phono3py's mesh samples poorly, gives 13% of the conductivity.", "At 600 K its phonons are strongly damped. Heat then also shifts their frequencies, which is left out, and can change the value by a third or more.", "A separate calculation of its harmonic spectrum, by frozen waves, found no imaginary mode at its own wavevectors."]}, "run_times": {"this_property": ["Drawing of randomly displaced supercells: 2 s on 4 vCPUs (AMD EPYC).", "r²SCAN single point, 90 runs: from 10 s (48 atoms, 16 k-points) to 53 s (80 atoms, 30 k-points) on 16 vCPUs, summing to 27 min.", "r²SCAN DFPT permittivity and Born charges with their ground state (16 atoms, 80 k-points, further k-points of its own for the field's response): 17 s on 16 vCPUs (AMD EPYC).", "phono3py and FourPhonon, phonon Boltzmann transport with three-phonon scattering and randomly sampled four-phonon processes, after a fit of force constants to given forces (16 atoms, 550 three-phonon q-points): 6.1 min on 16 vCPUs (Intel Xeon).", "Together these used 9.0 vCPU-hours."]}}